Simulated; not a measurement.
{"formula": "Sr3Fe2O8", "space_group": "C2/m", "property": "surface energy and band edges", "of": {"face": "(1 1 0)", "termination": "half a plane of Sr, with Sr at 0.96 Å and O at 1.08 Å beneath it as cut"}, "method": {"name": "r²SCAN on a slab, with HSE06 for the band edges that are marked so", "program": "dft", "known_error": "Magnets with a gap are untested, and on ten faces of other crystals ionisation energies were on average 0.8 eV too low in r²SCAN and 0.4 eV off in HSE06, and up to 1.7 and 1.1 too low."}, "notes": ["The slab was started in the crystal's magnetic order, and no other was tried at the face.", "The moments are sizes, for each element's outermost atoms, however deep those lie. Each is within a sphere whose radius is about 0.4 of its atom's shortest bond, so a change in that bond at the face changes the value by that alone.", "The cut leaves half of one plane on each side, and a face that ends in a whole plane can have very different values.", "The slab's atoms weren't shaken in DFT, so any distortion that orders the orbitals at the face may have been missed. In our tests with a U on six faces whose ions have a choice of orbitals, shaking lowered two surface energies, by 12 and 23%.", "The slab is bare and stoichiometric. A learned potential (PET-OMat) chose its cut and starting positions, from which r²SCAN relaxed it, with its middle held. A reconstruction may have been missed.", "The remaining notes are on the crystal's structure and ground state.", "r²SCAN can choose the wrong magnetic order, or give one to a crystal that really has none."], "caution": "Some of these results are doubtful; see the notes after them.", "values": {"surface_energy_J_per_m2": 0.62, "ionisation_energy_eV": 3.47, "electron_affinity_eV": 3.13, "ionisation_energy_hse06_eV": 4.72, "electron_affinity_hse06_eV": 3.05, "gap_at_face_eV": 0.33, "tensile_surface_stress_averaged_over_directions_N_per_m": 0.1, "outer_atoms_move_out_from_slab_middle_A": {"Sr": -0.53}, "moment_within_spheres_of_topmost_atoms_μB": {"Fe": {"least": 1.3, "greatest": 2.06}}, "their_moment_within_spheres_in_the_crystal_μB": {"Fe": 2.09}}, "structure": {"cell": {"a": 9.439, "b": 5.522, "c": 7.463, "beta": 113.95}, "sites": [["Sr", "2a", 0, 0, 0], ["Sr", "4i", 0.2061, 0, 0.6152], ["Fe", "4i", 0.4071, 0, 0.2152], ["O", "4i", 0.2648, 0, 0.2972], ["O", "4i", 0.3017, 0, 0.9687], ["O", "8j", 0.0297, 0.2611, 0.311]], "relaxed_in": "r²SCAN", "starting_structure": "a calculated one from the Alexandria database", "slab": {"atoms": 130, "thickness_A": 23.3, "surface_cell": {"a": 7.46, "b": 10.87, "gamma": 70.5}}}, "ground_state": {"method": "r²SCAN", "program": "dft", "energy_above_hull_meV_per_atom": 59, "magnetic_order": "antiferromagnetic"}, "notes_on_the_results": {"notes": ["Relaxed in a learned potential, the crystal itself gains a little by distorting, which may have lowered this surface energy by up to 0.03 J/m².", "The cut breaks 26.2 Sr–O (2.58 to 2.95 Å) bonds per nm², besides 5.2 Sr–O (3.29 Å) contacts, for the two new faces together.", "In r²SCAN+U (U = 2.5 eV on Fe) the crystal has a gap of 0.39 eV. Here it's relaxed and cut without the U, which our slabs keep only for closed shells, or for magnets with a clear gap. The slab's d or f electrons may still have settled in other orbitals than the crystal's, which isn't checked directly.", "Another cut of this face, which the learned potential puts about as low or lower, wasn't calculated to the end or failed a check.", "The remaining notes are on the crystal's structure and ground state.", "The crystal's relaxation began in space group R-3m with 13 atoms in the primitive cell, and didn't keep that symmetry.", "Without a U, the gap in r²SCAN of a compound with moments on an open d shell can be several times too narrow."]}, "run_times": {"this_property": ["The learned potential PET-OMat, first guess at the structure, which DFT may not use (26 atoms): 10 s on 4 vCPUs (AMD EPYC).", "The learned potential PET-OMat, screening and relaxations of candidate slabs, 4 runs: from 3.5 min (at most 96 atoms, 1 face) to 8.6 min (at most 200 atoms, 4 faces) on 16 vCPUs (AMD EPYC), summing to 24 min.", "r²SCAN relaxation in a fixed cell, 8 runs (spin-polarised, cell with vacuum): from 4.3 min (52 atoms, 12 k-points, 9 steps) to 37 min (182 atoms, 6 k-points, 10 steps) on 16 vCPUs (Intel Xeon), summing to 2.0 h.", "r²SCAN relaxation in a fixed cell (130 atoms, 20 k-points, spin-polarised, cell with vacuum, 18 steps): 37 min on 32 vCPUs (Intel Xeon).", "r²SCAN single point, 14 runs (spin-polarised): from 64 s (26 atoms, 96 k-points) to 12 min (130 atoms, 12 k-points, cell with vacuum) on 16 vCPUs (Intel Xeon), summing to 67 min.", "r²SCAN single point, 2 runs (130 atoms, 40 k-points, spin-polarised, cell with vacuum): 13 to 34 min each on 32 vCPUs (Intel Xeon).", "r²SCAN single point with band energies, 3 runs (spin-polarised, cell with vacuum): from 4.8 min (78 atoms, 18 k-points, bands at 18 k-points) to 27 min (182 atoms, 6 k-points, bands at 14 k-points) on 16 vCPUs (Intel Xeon), summing to 46 min.", "r²SCAN single point with band energies, 2 runs (13 atoms, bands at 1 k-point, spin-polarised): 23 s (48 k-points) and 38 s (108 k-points) on 4 vCPUs (Intel Xeon).", "HSE06 single point with band energies (13 atoms, 48 k-points, bands at 3 k-points, spin-polarised): 98 s on 16 vCPUs (Intel Xeon).", "HSE06 single point, 2 runs (6 k-points, spin-polarised, cell with vacuum): 7.0 min (52 atoms) and 23 min (78 atoms) on 16 vCPUs (Intel Xeon).", "Together these used 122 vCPU-hours.", "These runs were for 4 cuts of its faces together."]}}